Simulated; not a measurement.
{"formula": "IrSbP", "space_group": "P2_1/c", "property": "point defect", "of": {"defect": "interstitial H"}, "method": {"name": "r²SCAN supercell at one k-point, searched from several starting structures in PBEsol, corrected for its size, and set against HSE06's band edges", "program": "VASP 6.6.1, with our DFT code for the band edges and the permittivity, and pydefect 0.10.1 for the correction", "known_error": "Hydrogen's levels were 0.07 eV from measured ones on average in eight semiconductors; formation energies were 0.5 eV off for Schottky and Frenkel pairs, nearly all in halides, and a like calculation of neutral oxygen vacancies was 0.8 eV off."}, "notes": ["Charges from +1 to −1 were calculated, in a supercell of 72 atoms whose images lie 11.7 Å apart. There, at one mean-value k-point, away from Γ, VASP relaxed 14 defect structures with PBEsol, and then, with r²SCAN, the best at each charge that the defect held. A relaxation stops, often at its first step in the second functional, once it is predicted to gain under 4 meV more in the first or 8 meV in the second, and that gain is counted. One that runs out of steps may have up to 50 meV left. The size correction (after Kumagai and Oba) uses a static permittivity of 24 to 25 by axis.", "H₂ is taken as no richer than at 1000 K and 1 bar, and all else is at 0 K.", "Only its likeliest places were calculated, so a lower one may have been missed. Only the nearest neighbours are listed, so longer bonds may be left out."], "caution": "The crystal's structure or ground state is in some doubt; see the notes after the results.", "values": {"host_band_gap_eV": 1.46, "stable_charges": [1, -1], "transition_levels": [{"charges": "+1/-1", "above_valence_band_eV": 1.08, "below_conduction_band_eV": 0.38}], "formation_energy_with_fermi_level_at_valence_band_top_eV": {"+1": 1.16, "0": 2.42, "-1": 3.33}, "formation_energy_with_fermi_level_in_mid_gap_eV": 1.89, "growth_for_these_energies": {"favours_the_defect": "most", "chemical_potentials_from_elements_at_0_K_eV": {"H": -0.71}, "in_equilibrium_with": ["H₂ gas at 1000 K and 1 bar"]}, "capture_of_a_carrier": {"charge_before": -1, "captures": "hole", "zero_phonon_line_eV": 0.9, "relaxation_energy_eV": 0.54, "mean_phonon_energy_meV": 27, "huang_rhys_factor": 19.6, "classical_barrier_to_nonradiative_capture_eV": 0.06, "emission_peak_if_radiative_eV": null, "emission_width_at_300_K_eV": null}}, "structure": {"cell": {"a": 6.246, "b": 6.19, "c": 6.265, "beta": 112.44}, "sites": [["Ir", "4e", 0.2058, 0.0168, 0.2018], ["Sb", "4e", 0.3434, 0.623, 0.1372], ["P", "4e", 0.1487, 0.136, 0.8254]], "relaxed_in": "r²SCAN", "starting_structure": "a calculated one from the Alexandria database"}, "ground_state": {"method": "r²SCAN", "program": "our DFT code", "energy_above_hull_meV_per_atom": 0, "magnetic_order": "none"}, "notes_on_the_results": {"notes": ["Aligned by the mean electrostatic potential, HSE06's valence-band top lies 0.22 eV below r²SCAN's, and its conduction-band bottom 0.14 eV above r²SCAN's, whose gap is 1.10 eV with the supercell's settings. These values leave out spin–orbit coupling, which narrows the ground state's gap by 0.05 eV. Unless it is said below, a deep level stays put while those edges move, so its depth changes by that edge's shift.", "The level (+1/−1) takes more than one electron at once (negative U), and there the charge 0 lies 0.18 eV higher.", "At a charge of +1, it has 1 Ir at 1.61 Å. At a charge of −1, it has 1 P at 1.45 Å.", "At a charge of −1 the defect can capture a hole from the valence-band top, which frees 0.90 eV. The atoms then move, by 3.2 amu^½ Å in mass-weighted distance, and give 0.54 eV to phonons, so the emission peaks at 0.37 eV. Of that relaxation, 0.03 eV is the correction for the cell's size, mostly for the ions' polarisation beyond it. The motion and its forces are only those within the cell. By the forces that set off that motion, the phonons' mean energy is 27 meV, and so the Huang–Rhys factor is 20. That makes the band 0.29 eV wide at half its height in the cold, and 0.41 eV at 300 K. The two states' parabolas cross 0.06 eV up, which is the classical barrier to capture without light. Any error in HSE06's gap passes into these energies. This capture is at the level (0/−1), 0.90 eV above the valence-band top and 0.55 eV below the conduction-band bottom. That isn't among the levels above, since the state at a charge of 0 misses being stable by 0.18 eV where it comes nearest. In that state, with one unpaired electron and 43% of the atoms' spin on two Ir, it has 1 P at 1.57 Å and 1 Ir at 1.73 Å. Stiff modes rule the phonons' mean energy, so the Huang–Rhys factor is a lower bound. By these energies so much of what the capture frees goes to phonons that it would hardly give light, so its peak and width are only for information. In our tests in GaN, this method's emission peaks were 0.15 to 0.9 eV too low.", "The remaining notes are on the crystal's structure and ground state.", "Without spin–orbit coupling, a narrow gap in r²SCAN of a compound of Sb, Te, Hg or Tl can be too wide as well as too narrow."]}, "run_times": {"this_property": ["Our DFT code, r²SCAN single point (12 atoms, 48 k-points): 11 s on 4 vCPUs (Intel Xeon).", "Our DFT code, HSE06 single point with band energies (12 atoms, 72 k-points, bands at 7 k-points): 3.3 min on 16 vCPUs (AMD EPYC).", "Our DFT code, r²SCAN single point with band energies (12 atoms, 96 k-points, bands at 4 k-points): 18 s on 4 vCPUs (AMD EPYC).", "Our DFT code, r²SCAN DFPT Γ-point phonons, permittivity and Born charges with their ground state (12 atoms, 5×5×5 k-mesh, further k-points of its own for the field's response): 1.9 min on 16 vCPUs (AMD EPYC).", "pydefect, finite-size charge corrections, 15 runs: 2 to 3 s each on 4 vCPUs (AMD EPYC), summing to 39 s.", "Its runs, timed or not, include those on the perfect crystal, and any on an element, but not those behind its hull of competing phases."]}}